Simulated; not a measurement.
{"formula": "YTi4Rh5", "space_group": "P4/mmm", "property": "relaxed structure and formation energy", "method": {"name": "r²SCAN", "program": "dft", "known_error": "On alloys and other crystals with few anions or none in our tests, it missed measured formation enthalpies by 0.05 eV per atom and volumes by 1.5% on average. Its competing phases and elements may have used any of our builds. Put on one zero, their energies agreed within 0.13 meV per atom in nine of ten, but about one magnetic run in fifty ended in another state."}, "notes": ["A learned potential took the relaxation's first steps, and DFT finished it. No distortion of lower symmetry was looked for, except any that an order of spins or orbitals brings, so the crystal may be unstable against one.", "The hull is built from a list of measured and predicted phases of these elements, in the same method. Most of those were relaxed by a learned potential and then loosely by DFT, which in a few left the potential's cell as it was.", "In our tests the cohesive energies of 22 transition metals missed by 0.4 eV per atom on average, and a compound carries its elements' errors in proportion.", "The states at the Fermi level are averaged over about 0.1 eV.", "A label such as Ti1 counts that element's sites, in the structure's order.", "The formation energy is relative to hcp Y (ferromagnetic in r²SCAN, unlike the real metal; the moments lower that metal by about 40 meV per Y atom), ω-Ti (lower in r²SCAN than its usual form) and fcc Rh.", "Our list of phases has no other structure of this formula, so none was compared."], "values": {"formation_energy_eV_per_atom": -0.81, "energy_above_hull_meV_per_atom": 16, "cohesive_energy_eV_per_atom": 5.82, "band_gap_eV": 0.0, "states_at_fermi_level_per_eV_per_atom": 0.79, "unenhanced_sommerfeld_coefficient_mJ_per_K2_per_mol_of_atoms": 1.86, "density_g_per_cm3": 8.35, "volume_Å3_per_atom": 15.8, "magnetic_order": "none", "dimensions_of_bonding": 3, "is_polar": false, "nearest_neighbours_Å": {"Ti–Rh": 2.58, "Y–Rh": 3.1}, "neighbours": {"Y": "8 Rh at 3.10 Å, 4 Y at 3.10 Å and 2 Ti at 3.54 Å", "Ti1": "8 Rh (4 at 2.58 and 4 at 2.74 Å), 5 Ti (4 at 3.10 and 1 at 3.13 Å) and 1 Y at 3.54 Å", "Ti2": "8 Rh (4 at 2.65 and 4 at 2.68 Å) and 6 Ti (1 at 3.07, 4 at 3.10 and 1 at 3.13 Å)", "Rh1": "8 Ti at 2.68 Å and 6 Rh (2 at 3.02 and 4 at 3.10 Å)", "Rh2": "4 Ti at 2.58 Å, 5 Rh (1 at 2.99 and 4 at 3.10 Å) and 4 Y at 3.10 Å", "Rh3": "8 Ti (4 at 2.65 and 4 at 2.74 Å) and 6 Rh (1 at 2.99, 1 at 3.02 and 4 at 3.10 Å)"}, "lowest_mixture_of_other_formulas": [{"formula": "TiRh", "space_group": "Cmcm", "share_of_atoms": 0.8, "formation_energy_eV_per_atom": -0.814, "structure_is_by_analogy": true}, {"formula": "YRh", "space_group": "Pm-3m", "share_of_atoms": 0.2, "formation_energy_eV_per_atom": -0.874, "structure_is_from": "the Materials Project"}], "energy_above_that_mixture_meV_per_atom": 16}, "structure": {"cell": {"a": 3.104, "c": 16.405}, "sites": [["Y", "1a", 0, 0, 0], ["Ti", "2g", 0, 0, 0.2155], ["Ti", "2g", 0, 0, 0.4064], ["Rh", "1d", 0.5, 0.5, 0.5], ["Rh", "2h", 0.5, 0.5, 0.1332], ["Rh", "2h", 0.5, 0.5, 0.3157]], "relaxed_in": "r²SCAN", "before_relaxation": {"source": "a calculated one from the Alexandria database", "space_group": "P4/mmm", "cell": {"a": 3.124, "c": 16.465}, "sites": [["Y", "1a", 0, 0, 0], ["Ti", "2g", 0, 0, 0.216], ["Ti", "2g", 0, 0, 0.4064], ["Rh", "1d", 0.5, 0.5, 0.5], ["Rh", "2h", 0.5, 0.5, 0.1318], ["Rh", "2h", 0.5, 0.5, 0.3153]]}}, "notes_on_the_results": {"notes": ["No lower state came from starting with parallel or opposed spins."]}, "run_times": {"relaxation_and_ground_state": ["The learned potential PET-MAD, first guess at the structure, which DFT may not use (10 atoms): 11 s on 4 vCPUs (AMD EPYC).", "r²SCAN single point, 7 runs (10 atoms): from 11 s (256 k-points, light settings) to 31 s (256 k-points, spin-polarised, light settings) on 4 vCPUs (AMD EPYC), summing to 2.3 min.", "r²SCAN single point, 4 runs (20 atoms, 128 k-points, spin-polarised, light settings): 12 to 21 s each on 16 vCPUs (AMD EPYC), summing to 60 s.", "r²SCAN relaxation (10 atoms, 288 k-points, 6 steps): 13 s on 16 vCPUs (AMD EPYC).", "r²SCAN single point with band energies (10 atoms, 324 k-points, bands at 162 k-points): 9 s on 16 vCPUs (AMD EPYC).", "Together these used 32 vCPU-minutes."]}}